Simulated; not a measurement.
{"formula": "Ag2Au3Sn", "space_group": "Cmmm", "property": "Mössbauer parameters", "of": {"nucleus": "197Au"}, "method": {"name": "r²SCAN", "program": "dft", "known_error": "Those of linear gold(I) were 11 to 38% too small, and those of square-planar gold(III) up to 1.9 mm/s off, most of all where the measured one is near zero."}, "notes": ["Spin–orbit coupling is left out, which can move the gradients at and beside Au and Sn. In our tests it moved some heavy elements' by next to nothing, and Bi's in Bi₂Se₃ by over half.", "Where the asymmetry is near 1, the signs and Vzz's axis say little."], "caution": "Some of these results are doubtful; see the notes after them.", "structure": {"cell": {"a": 4.291, "b": 12.927, "c": 3.981}, "sites": [["Ag", "4i", 0, 0.3301, 0], ["Au", "2c", 0.5, 0, 0.5], ["Au", "4j", 0, 0.1701, 0.5], ["Sn", "2a", 0, 0, 0]], "relaxed_in": "r²SCAN", "starting_structure": "a calculated one from the Alexandria database"}, "values": {"sites": {"Au1": {"isomer_shift_mm_per_s": null, "quadrupole_splitting_mm_per_s": -0.78, "Vzz_1e21_V_per_m2": -6.58, "asymmetry": 0.85, "Vzz_axis": "along b"}, "Au2": {"isomer_shift_mm_per_s": null, "quadrupole_splitting_mm_per_s": 0.55, "Vzz_1e21_V_per_m2": 4.55, "asymmetry": 0.96, "Vzz_axis": "along c"}}}, "ground_state": {"method": "r²SCAN", "program": "dft", "energy_above_hull_meV_per_atom": 59, "magnetic_order": "none"}, "notes_on_the_results": {"notes": ["The parameters are for atoms at rest. Velocities are for the γ ray of 77.3 keV. The splitting has the sign of eQVzz, for the ground level's tabulated quadrupole moment Q of +547 mb (Stone, IAEA, INDC(NDS)-0833, 2021). A site's number counts its element's sites in the structure's order.", "At Au1 the isomer shift comes out as +1.21 mm/s.", "At Au1, a coarser mesh of k-points changes the quadrupole splitting by 0.07 mm/s.", "At Au2 the isomer shift comes out as +0.76 mm/s.", "At Au2, a coarser mesh of k-points changes the quadrupole splitting by 0.07 mm/s.", "By Löwdin's projections in the DFT code, Au1's d orbitals hold 9.72 electrons, and dxy + dx²−y² − (dxz + dyz)/2 − dz² is −0.06, with z along the axis of Vzz; Au2's d orbitals hold 9.76 electrons, and dxy + dx²−y² − (dxz + dyz)/2 − dz² is +0.01, with z along the axis of Vzz. These counts move charge from anions to cations, so they compare only between sites with like neighbours, and to about 0.03 electron. A positive imbalance makes Vzz more positive, but uneven p orbitals, which aren't counted, often outweigh it.", "The isomer shift is against a source in Pt, from the density at the nucleus by a straight line that is fitted to the measured shifts of 12 sites. It misses those by nearly a fifth of their range, so the shift isn't given as a value."]}, "run_times": {"this_property": ["r²SCAN single point with electric field gradients (6 atoms, 3,600 k-points): 53 s on 4 vCPUs (Intel Xeon).", "r²SCAN single point with electric field gradients on a coarser k-mesh as a check (6 atoms, 1,664 k-points): 49 s on 4 vCPUs (Intel Xeon).", "r²SCAN single point (6 atoms, 768 k-points): 36 s on 4 vCPUs (Intel Xeon).", "Together these used 9.2 vCPU-minutes."]}}